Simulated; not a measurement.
{"formula": "V2CoIrSi2", "space_group": "Pm", "property": "spin–orbit splittings at the band edges", "method": {"name": "r²SCAN with spin–orbit coupling", "program": "dft", "known_error": "In our tests on 11 semiconductors with no atom heavier than tellurium, r²SCAN's split-off energies were typically 5% under the measured ones (in Carrier and Wei, arXiv:cond-mat/0403409), while its gaps are usually too narrow, and its spin splittings have had only one test against measurement (Sakano et al., arXiv:1205.3005)."}, "notes": ["The bands, and so the gap, were made self-consistent with spin–orbit coupling, with no atom moved.", "The remaining notes are on the crystal's structure and ground state.", "r²SCAN puts the magnetic metals Cr, Fe and Co too low in energy beside many of their compounds, so one that has been made can seem unstable, most of all where that element is among its competing phases.", "In an intermetallic compound, boride, carbide or silicide of a transition metal, the gap in r²SCAN can be too wide as well as too narrow."], "caution": "Some of these results are doubtful; see the notes after them.", "values": {"r²SCAN_gap_without_the_coupling_eV": 0.49, "r²SCAN_gap_with_the_coupling_eV": 0.44, "valence_top_at": "Γ", "conduction_bottom_at": "Γ", "valence_spin_splitting_meV": 0, "valence_spin_splitting_coefficient_α_eV_Å": 0.07, "conduction_spin_splitting_meV": 0, "conduction_spin_splitting_coefficient_α_eV_Å": "under 0.05"}, "structure": {"cell": {"a": 6.819, "b": 3.918, "c": 13.028, "beta": 99.68}, "sites": [["V", "1a", 0, 0, 0], ["V", "1a", 0.237, 0, 0.749], ["V", "1a", 0.4857, 0, 0.5031], ["V", "1a", 0.7448, 0, 0.2402], ["V", "1b", 0.0113, 0.5, 0.5061], ["V", "1b", 0.2445, 0.5, 0.2396], ["V", "1b", 0.5037, 0.5, 0.0068], ["V", "1b", 0.7666, 0.5, 0.7592], ["Co", "1a", 0.1857, 0, 0.5662], ["Co", "1a", 0.6882, 0, 0.0617], ["Co", "1a", 0.9418, 0, 0.8177], ["Co", "1b", 0.1859, 0.5, 0.06], ["Ir", "1a", 0.4328, 0, 0.3093], ["Ir", "1b", 0.4384, 0.5, 0.8161], ["Ir", "1b", 0.688, 0.5, 0.5677], ["Ir", "1b", 0.936, 0.5, 0.3109], ["Si", "1a", 0.1239, 0, 0.3822], ["Si", "1a", 0.3704, 0, 0.1169], ["Si", "1a", 0.6366, 0, 0.8806], ["Si", "1a", 0.8835, 0, 0.632], ["Si", "1b", 0.1209, 0.5, 0.8795], ["Si", "1b", 0.3656, 0.5, 0.6264], ["Si", "1b", 0.624, 0.5, 0.3777], ["Si", "1b", 0.8737, 0.5, 0.1176]], "relaxed_in": "r²SCAN", "starting_structure": "a calculated one from the Open Quantum Materials Database"}, "ground_state": {"method": "r²SCAN", "program": "dft", "energy_above_hull_meV_per_atom": 65, "magnetic_order": "none"}, "notes_on_the_results": {"notes": ["r²SCAN's gap with the coupling, 0.44 eV, is well under HSE06's with spin–orbit coupling, 1.12, which can make the spin splittings many times too large.", "Without the coupling, neither edge is a threefold level that lies clear of the other bands, so no split-off energy is given.", "Spins at the valence edge: the band's two branches lie within 1 meV of each other. Near Γ they part by 2αk, with a linear coefficient α of 0.07 eV Å along [0 1 0] and next to nothing across it. The spins keep mostly to one axis, along [1 0 3]. Their component along it makes up 100% of their squared length, with each direction of k weighted by its splitting squared. Rashba's pattern makes up 50% of the spins' squared length, with the same weights.", "Spins at the conduction edge: the band's two branches lie within 1 meV of each other. Near Γ they have no splitting that is linear in k, or one with a coefficient under 0.05 eV Å. The fit gives about 0.034, which is too small to be resolved here."]}, "run_times": {"this_property": ["r²SCAN+SOC single point with band energies (24 atoms, 40 k-points, with a search for the band edges over many further k-points): 3.4 min on 16 vCPUs (AMD EPYC)."]}}